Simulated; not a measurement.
{"formula": "Co3In2O8", "space_group": "C2/m", "property": "relaxed structure and formation energy", "method": {"name": "r²SCAN", "program": "dft", "known_error": "On oxides and halides in our tests, it missed measured formation enthalpies by 0.07 eV per atom and volumes by 1% on average. Its competing phases and elements may have used any of our builds. Put on one zero, their energies agreed within 0.13 meV per atom in nine of ten, but about one magnetic run in fifty ended in another state."}, "notes": ["A learned potential took the relaxation's first steps, and DFT finished it. No distortion of lower symmetry was looked for, except any that an order of spins or orbitals brings, so the crystal may be unstable against one.", "The hull is built from a list of measured and predicted phases of these elements, in the same method. Most of those were relaxed by a learned potential and then loosely by DFT, which in a few left the potential's cell as it was.", "In our tests the cohesive energies of 22 transition metals missed by 0.4 eV per atom on average, and a compound carries its elements' errors in proportion.", "A label such as Co1 counts that element's sites, in the structure's order.", "Our list of phases has no other structure of this formula, so none was compared.", "Without a U, r²SCAN can turn an insulating oxide or halide with moments into a metal.", "r²SCAN can give a metal moments that are too large, or that the real one lacks, and can choose the wrong order."], "caution": "Some of these results are doubtful; see the notes after them.", "structure": {"cell": {"a": 10.376, "b": 5.724, "c": 4.832, "beta": 109.84}, "sites": [["Co", "2a", 0, 0, 0], ["Co", "4h", 0, 0.2545, 0.5], ["In", "4i", 0.2783, 0, 0.8358], ["O", "4i", 0.1001, 0, 0.4108], ["O", "4i", 0.396, 0, 0.5574], ["O", "8j", 0.1111, 0.2219, 0.8965]], "relaxed_in": "r²SCAN", "before_relaxation": {"source": "a calculated one from the Alexandria database", "space_group": "C2/m", "cell": {"a": 10.494, "b": 5.802, "c": 4.897, "beta": 109.72}, "sites": [["Co", "2a", 0, 0, 0], ["Co", "4h", 0, 0.254, 0.5], ["In", "4i", 0.2784, 0, 0.8367], ["O", "4i", 0.0999, 0, 0.4106], ["O", "4i", 0.3975, 0, 0.5609], ["O", "8j", 0.1118, 0.2208, 0.8952]]}}, "values": {"formation_energy_eV_per_atom": -1.473, "energy_above_hull_meV_per_atom": 7, "cohesive_energy_eV_per_atom": 4.68, "band_gap_eV": 0.0, "states_at_fermi_level_per_eV_per_atom": 0.25, "unenhanced_sommerfeld_coefficient_mJ_per_K2_per_mol_of_atoms": 0.58, "density_g_per_cm3": 6.58, "volume_Å3_per_atom": 10.38, "magnetic_order": "ferromagnetic", "kind_of_order_is_decided_in_this_method": false, "net_moment_μB_per_formula_unit": 1.0, "dimensions_of_bonding": 3, "is_polar": false, "nearest_neighbours_Å": {"Co–O": 1.85, "In–O": 2.1}, "neighbours": {"Co1": "6 O (4 at 1.89 and 2 at 1.90 Å) [CoO₆ octahedron, angles 84 to 96°]", "Co2": "6 O (2 at 1.85, 2 at 1.88 and 2 at 1.92 Å) [CoO₆ octahedron, angles 81 to 99°]", "In": "6 O (1 at 2.10, 2 at 2.13 and 3 at 2.25 Å) [InO₆ trigonal prism]", "O1": "3 Co (1 at 1.90 and 2 at 1.92 Å) and 1 In at 2.25 Å", "O2": "2 Co at 1.85 Å (99° apart) and 1 In at 2.10 Å", "O3": "2 Co at 1.88 and 1.89 Å (97° apart) and 2 In at 2.13 and 2.25 Å"}, "shortest_distances_of_other_pairs_Å": {"Co–Co": 2.81, "Co–In": 3.15, "In–In": 3.42}, "lowest_mixture_of_other_formulas": [{"formula": "Co2O3", "space_group": "R-3c", "share_of_atoms": 0.385, "formation_energy_eV_per_atom": -1.325, "structure_is_by_analogy": true}, {"formula": "In2O3", "space_group": "Ia-3", "share_of_atoms": 0.385, "formation_energy_eV_per_atom": -1.851, "structure_is_from": "the Materials Project"}, {"formula": "CoO2", "space_group": "Pnnm", "share_of_atoms": 0.231, "formation_energy_eV_per_atom": -1.12, "structure_is_from": "our own calculations"}], "energy_above_that_mixture_meV_per_atom": 7}, "notes_on_the_results": {"notes": ["The states at the Fermi level are averaged over about 0.1 eV. Its bands overlap so little that this average may be what gives it most of them, so they and the Sommerfeld coefficient are only rough.", "Through its 6 O, Co1 shares edges with 4 Co and 2 In, and corners with 6 In. Through its 6 O, Co2 shares edges with 4 Co and 2 In, and corners with 4 In. Through its 6 O, In shares edges with 3 Co and 2 In, and corners with 7 Co.", "The formation energy is relative to ferromagnetic fcc Co (lower in r²SCAN than its usual form), tetragonal In and O₂ molecules.", "The relaxed crystal is itself among the listed phases, one from Alexandria.", "The magnetic order is undecided, since the lowest states are too close to rank with confidence.", "It has no gap, as the valence and conduction bands overlap, by at least 0.11 eV."]}, "run_times": {"relaxation_and_ground_state": ["The learned potential PET-OMat, first guess at the structure, which DFT may not use (13 atoms): 7 s on 4 vCPUs (Intel Xeon).", "r²SCAN single point (13 atoms, 72 k-points, spin-polarised): 10 s on 4 vCPUs (Intel Xeon Platinum 8488C).", "r²SCAN single point (13 atoms, 675 k-points, spin-polarised): 3 s on one H100 GPU.", "r²SCAN single point, 2 runs (spin-polarised): 30 s (13 atoms, 800 k-points) and 47 s (26 atoms, 400 k-points) on 16 vCPUs.", "r²SCAN relaxation, 2 runs (spin-polarised, 5 steps): 13 s (13 atoms, 320 k-points) and 48 s (26 atoms, 160 k-points) on 16 vCPUs.", "r²SCAN single point, 8 runs (13 atoms, light settings): from 10 s (135 k-points) to 42 s (135 k-points, spin-polarised) on 4 vCPUs (AMD EPYC), summing to 2.9 min.", "r²SCAN single point, 14 runs (spin-polarised): from 8 s (13 atoms, 6×6×6 k-mesh, light settings) to 42 s (26 atoms, 400 k-points) on 16 vCPUs (AMD EPYC), summing to 4.5 min.", "r²SCAN single point (13 atoms, 135 k-points, spin-polarised, light settings): 4.8 min on 4 vCPUs (AMD EPYC).", "r²SCAN relaxation, 2 runs (13 atoms, spin-polarised): 26 s (320 k-points, 3 steps) and 1.7 min (240 k-points, 13 steps) on 16 vCPUs (AMD EPYC).", "r²SCAN single point with band energies, 4 runs (13 atoms, 800 k-points, spin-polarised): from 30 s (bands at 10 k-points) to 45 s (bands at 473 k-points) on 16 vCPUs, summing to 2.5 min.", "r²SCAN single point with band energies (13 atoms, 800 k-points, bands at 25 k-points, spin-polarised): 3 s on one H100 GPU.", "Together these used 3.6 vCPU-hours and 7 s of an H100."]}}